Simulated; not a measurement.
{"formula": "La7FeBr12", "space_group": "R-3", "property": "Bader charges", "method": {"name": "r²SCAN+rVV10, with Bader's analysis of the density", "program": "our DFT code", "known_error": "In our tests on over 100 crystals, our DFT code's and VASP's mean charges of an element differed by 0.01 e in the median, and by about 0.3 e at most, in perchlorates, where our DFT code's match a calculation with all the electrons."}, "notes": ["A Bader charge is not an oxidation state: in a salt it's usually smaller, and in an alloy it also counts how the atoms share the space.", "Our own script averages the atoms' charges, and gives any maximum of the density on a bond between two like atoms of a non-metal or metalloid to those atoms.", "The remaining notes are on the crystal's structure and ground state.", "Without a U, the gap in r²SCAN+rVV10 of a compound with moments on an open d shell can be several times too narrow.", "r²SCAN+rVV10 can choose the wrong magnetic order, or give one to a crystal that really has none."], "caution": "Some of these results are doubtful; see the notes after them.", "values": {"mean_charges_e": null}, "structure": {"cell": {"a": 15.275, "c": 10.163}, "sites": [["La", "3a", 0, 0, 0], ["La", "18f", 0.0427, 0.1626, 0.3378], ["Fe", "3b", 0, 0, 0.5], ["Br", "18f", 0.0257, 0.5881, 0.1627], ["Br", "18f", 0.0507, 0.1912, 0.8486]], "relaxed_in": "r²SCAN+rVV10", "starting_structure": "a calculated one from the Alexandria database"}, "ground_state": {"method": "r²SCAN+rVV10", "program": "our DFT code", "energy_above_hull_meV_per_atom": 44, "magnetic_order": "antiferromagnetic", "kind_of_order_is_decided_in_this_method": false}, "notes_on_the_results": {"notes": ["A run for this analysis departs from the ground state's: a moment differs by 0.37 μB. So one of the two isn't converged, or they are in different states. For that reason its figures, which follow, don't count as the crystal's values.", "Bader charges, in e, as each element's mean: La +1.54, Fe −1.96 and Br −0.73.", "The atoms' regions have mean volumes, in Å³, of: La 24.3, Fe 28.6 and Br 39.8.", "The remaining notes are on the crystal's structure and ground state.", "The magnetic order is undecided, since the states that were compared may fill their orbitals differently."]}, "run_times": {"this_property": ["Our DFT code, r²SCAN+rVV10 single point with Bader charges, with its SCF unconverged, 2 runs (40 atoms, 32 k-points, spin-polarised): 13 to 40 min each on 16 vCPUs.", "Our DFT code, r²SCAN+rVV10 single point with Bader charges, 2 runs (40 atoms, 32 k-points, spin-polarised): 44 to 51 min each on 32 vCPUs (Intel Xeon).", "Together these used 65 vCPU-hours."]}}